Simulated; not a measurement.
{"formula": "LiBaAlBi2", "space_group": "I-4m2", "property": "band gap", "method": {"name": "HSE06, without phonons or spin–orbit coupling, but for the values that name the coupling", "program": "dft", "known_error": "In our tests on 27 semiconductors to which it gave under 1 eV, HSE06 missed the measured gap by 0.2 eV on average."}, "notes": ["The change that spin–orbit coupling makes to the gap is from HSE06 made self-consistent with it.", "In our tests on 16 gaps under 4 eV, HSE06 with the coupling was 0.2 eV narrower than measured on average, and it can be 1 eV narrower in an ionic crystal."], "caution": "Some of these results are doubtful; see the notes after them.", "structure": {"cell": {"a": 4.481, "c": 14.661}, "sites": [["Li", "2a", 0, 0, 0], ["Ba", "2c", 0, 0.5, 0.25], ["Al", "2b", 0, 0, 0.5], ["Bi", "4f", 0, 0.5, 0.6187]], "relaxed_in": "r²SCAN+rVV10", "starting_structure": "a guess, made by putting other elements into another crystal's structure, and relaxing or resizing it with learned potentials"}, "values": {"band_gap_eV": 0.3, "gap_type": "direct", "valence_top_at": "Γ", "conduction_bottom_at": "Γ", "least_direct_gap_eV": 0.3, "band_gap_with_spin_orbit_eV": 0.0}, "ground_state": {"method": "r²SCAN+rVV10", "program": "dft", "energy_above_hull_meV_per_atom": 0, "band_gap_eV": 0.28, "band_gap_with_spin_orbit_eV": 0.0, "magnetic_order": "none"}, "notes_on_the_results": {"notes": ["With the coupling, any gap is under 0.05 eV."]}, "run_times": {"this_property": ["HSE06 single point with band energies, 3 runs (5 atoms, 147 k-points): from 14 s to 28 s (both of those: bands at 3 k-points) on 16 vCPUs, summing to 59 s.", "HSE06+SOC single point with band energies, 3 runs (5 atoms, 147 k-points): from 50 s (bands at 2 k-points) to 3.9 min (bands at 9 k-points) on 16 vCPUs, summing to 6.2 min.", "Together these used 1.9 vCPU-hours."]}}